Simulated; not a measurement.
{"material": "amorphous In₆₇Si₁₅Sn₁₀Zn₈ oxide", "nominal_atomic_percent": {"In": 25.92, "O": 61.32, "Si": 5.8, "Sn": 3.87, "Zn": 3.09}, "how_its_cells_were_made": "The learned potential PET-MAD-S 1.6 cooled 6 melts of about 100 atoms (starting temperature 3200 to 3400 K) at 70 to 76 K/ps, with its pressure corrected to DFT's, to 45% of their starting temperature, and then to 300 K in a few ps. VASP, in r²SCAN+rVV10 without spin, then relaxed each glass's atoms and volume at 0 K. Springs kept the hot anions from pairing. So fast a quench leaves more disorder than a real glass has, and the composition may really crystallise or unmix.", "cell": "Number 1 of 6. One cell's values scatter about the glass's.", "atoms_in_the_cell": {"In": 26, "O": 62, "Si": 6, "Sn": 4, "Zn": 3}, "structure": {"method": "A learned potential's quench, last relaxed in r²SCAN+rVV10 by our DFT code.", "cubic_cell_side_angstrom": 10.919, "positions_angstrom": {"In": [[4.63, 5.19, 10.09], [2.06, 0.13, 3.97], [4.0, 1.07, 0.54], [6.92, 3.01, 0.41], [6.24, 3.99, 7.6], [9.87, 4.21, 0.62], [9.07, 0.57, 10.64], [1.81, 3.18, 1.74], [9.8, 9.89, 4.52], [3.25, 2.48, 6.15], [0.16, 0.62, 7.57], [7.48, 0.45, 2.86], [5.5, 7.93, 7.35], [1.45, 8.6, 7.04], [4.26, 6.6, 1.89], [7.72, 7.72, 2.61], [10.47, 6.38, 8.96], [1.1, 0.22, 0.27], [9.33, 3.61, 8.59], [5.44, 0.03, 5.42], [7.59, 4.24, 3.77], [4.01, 8.88, 10.08], [3.19, 0.11, 8.14], [6.35, 0.68, 8.53], [0.14, 4.15, 5.72], [8.96, 6.51, 5.7]], "O": [[4.85, 3.74, 6.16], [8.8, 7.72, 8.87], [6.63, 10.14, 7.02], [4.75, 0.26, 9.72], [8.8, 2.7, 10.38], [2.21, 7.79, 5.21], [9.84, 5.29, 7.18], [7.38, 0.92, 0.89], [7.8, 6.26, 3.99], [3.95, 6.36, 6.79], [7.59, 2.32, 7.82], [10.24, 9.92, 0.69], [3.67, 1.01, 4.79], [8.35, 7.98, 0.6], [5.97, 8.34, 9.41], [10.71, 2.48, 1.87], [9.47, 3.09, 4.3], [10.1, 7.71, 2.34], [0.06, 7.47, 10.74], [3.16, 3.34, 3.33], [5.67, 8.18, 2.23], [2.44, 2.34, 10.82], [5.69, 3.35, 9.68], [2.02, 1.92, 7.81], [3.08, 4.73, 8.76], [10.77, 5.68, 4.4], [8.73, 5.35, 10.01], [2.28, 10.15, 9.89], [1.44, 6.64, 7.85], [7.59, 7.83, 6.52], [0.78, 4.89, 1.22], [6.11, 6.02, 0.46], [0.71, 9.57, 3.59], [6.14, 5.89, 8.48], [4.76, 1.16, 7.16], [2.13, 7.05, 2.42], [10.21, 2.56, 6.92], [1.72, 10.58, 6.43], [10.86, 1.07, 9.65], [5.56, 4.4, 3.38], [10.56, 9.44, 7.88], [0.81, 1.94, 4.34], [8.12, 10.63, 9.09], [4.79, 8.83, 5.55], [9.54, 0.71, 3.3], [3.55, 8.9, 7.98], [2.22, 0.81, 1.93], [8.0, 9.48, 3.6], [8.11, 3.96, 1.81], [7.69, 4.06, 5.88], [5.21, 2.37, 1.68], [0.17, 4.32, 9.49], [4.24, 9.93, 1.03], [3.51, 9.17, 3.42], [3.43, 6.96, 10.84], [2.11, 4.46, 6.34], [4.32, 6.7, 4.02], [10.38, 8.07, 5.41], [3.93, 4.6, 1.26], [9.26, 0.16, 6.24], [5.54, 10.72, 3.22], [7.01, 1.45, 4.69]], "Si": [[9.98, 8.3, 0.81], [4.8, 9.53, 2.46], [2.67, 5.6, 7.44], [3.7, 8.06, 4.65], [4.49, 3.62, 2.48], [10.41, 2.06, 3.4]], "Sn": [[8.52, 9.32, 7.62], [7.32, 6.88, 9.98], [0.7, 7.44, 3.76], [8.42, 2.07, 5.95]], "Zn": [[4.56, 5.21, 5.09], [1.58, 6.53, 0.65], [1.76, 3.23, 9.25]]}}, "density": {"method": "The volume that VASP's r²SCAN+rVV10 gave after the learned potential's quench.", "known_error": "It was 4% from the measured density (root mean square) in 45 oxide glasses and dense films.", "g_per_cm3": 6.14}, "thermal_conductivity": {"method": "Calculated by the harmonic theory of Allen and Feldman, in r²SCAN+rVV10 without spin, by our plane-wave PAW DFT code. That relaxed the cell's atoms again at its volume, to 0.003 eV/Å, and found its force constants by perturbation theory, at 500 eV and Γ. They were interpolated to 4×4×4 wavevectors, with the long-ranged forces of the Born charges. A mode's diffusivity sums its couplings to the others by the heat flux, and we gave that sum's delta function a Gaussian's standard deviation of 1 meV, which is four spacings of the lower half of the modes. The modes have Bose–Einstein statistics, and the structure is frozen at every temperature. Anharmonicity, the long free paths of sound waves, any electrons' heat and a film's interfaces are left out.", "known_error": "It usually reads low, and it failed its check on films. For about 55 bulk oxide glasses at room temperature, it gave a median 0.8 of the measured value, and 0.65 to 1.1 for eight in ten. About a quarter of those were measured as diffusivities, which we multiplied by our own heat capacities. For 19 oxide and nitride films the median was 0.8 too, but that range was 0.5 to 1.6, and it predicted the changes between one laboratory's films no better than assuming none. In–Zn and In–Ga–Zn oxides read 0.45 to 0.75, and no oxide of Hf or Zr could be checked. Other temperatures are nearly unchecked, and the cold values can be much lower still, as Si₃N₄'s was at 100 K.", "at_300_k_w_per_m_k": 0.685, "along_x_y_and_z_at_300_k_w_per_m_k": [0.714, 0.672, 0.67], "by_temperature_w_per_m_k": {"100 K": 0.392, "150 K": 0.512, "200 K": 0.593, "250 K": 0.648, "300 K": 0.685, "400 K": 0.731, "500 K": 0.756, "600 K": 0.77}}, "dielectric_response": {"method": "Perturbation theory in r²SCAN+rVV10 by our DFT code, on a shifted 2×2×2 mesh, with the ions' part from the harmonic modes at Γ. One soft mode can dominate that part in a cell.", "known_error": "These weren't themselves checked against measurements. In 356 oxide cells both constants were a median 2% above those of a method in VASP, whose static constant erred by about 25% against measured oxides. That one was 1.6 to 1.8 times too high for five of nine films with much La or Zr, and only 0.4 to 0.6 of the four highest measured constants, those of Nb₂O₅, SrTa₂O₆, LaLuO₃ and a bismuth borate.", "electronic_dielectric_constant": 4.08, "static_dielectric_constant": 13.8, "mean_born_charges_e": {"In": 3.25, "O": -2.05, "Si": 3.28, "Sn": 4.08, "Zn": 2.17}}, "run_times": ["r²SCAN+rVV10 relaxation, perturbation theory with a field and Allen–Feldman sums in our DFT code (101 atoms): 714 s on 16 vCPUs (AMD EPYC)."]}